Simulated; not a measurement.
{"formula": "C5H9N2O8Tb", "space_group": "C222_1", "property": "Bader charges", "method": {"name": "r²SCAN+rVV10, with Bader's analysis of the density", "program": "our DFT code", "known_error": "In our tests on ten compounds of lanthanides with 4f in the core, our DFT code's charge on the lanthanide was 0.03 to 0.08 e higher than VASP's, and no other element's differed by more."}, "notes": ["Sites are numbered by element in the order of the structure's list, and are given only where an element's atoms differ by 0.05 e or more.", "A Bader charge is not an oxidation state: in a salt it's usually smaller, and in an alloy it also counts how the atoms share the space.", "Our own script averages the atoms' charges, and gives any maximum of the density on a bond between two like atoms of a non-metal or metalloid to those atoms.", "The remaining notes are on the crystal's structure and ground state.", "Tb is calculated as trivalent, with its 4f electrons held in the core, so their moment and levels are left out. Its PAW file is pslibrary's, regenerated with an added f projector that was set by agreement with VASP.", "Tb's filled 4f level can really lie above the anions' bands, and narrow the gap greatly.", "The gap in r²SCAN+rVV10 is usually too narrow, unless a real 4f level lies inside it."], "structure": {"cell": {"a": 6.628, "b": 18.475, "c": 8.387}, "sites": [["N", "8c", 0.1399, 0.0603, 0.3333], ["H", "4a", 0.2571, 0, 0], ["H", "4b", 0, 0.1521, 0.25], ["H", "4b", 0, 0.8137, 0.25], ["H", "8c", 0.1583, 0.0055, 0.3276], ["H", "8c", 0.1915, 0.2104, 0.0482], ["H", "8c", 0.2365, 0.091, 0.3996], ["Tb", "4b", 0, 0.3568, 0.25], ["C", "4a", 0.4237, 0, 0], ["C", "4b", 0, 0.0932, 0.25], ["C", "4b", 0, 0.8733, 0.25], ["C", "8c", 0.2282, 0.2567, 0.97], ["O", "8c", 0.0142, 0.4495, 0.0692], ["O", "8c", 0.1649, 0.095, 0.7742], ["O", "8c", 0.1751, 0.3185, 0.0158], ["O", "8c", 0.1796, 0.2557, 0.3423]], "relaxed_in": "r²SCAN+rVV10", "starting_structure": "a measured one from the Crystallography Open Database"}, "values": {"mean_charges_e": {"N": -1.34, "H": 0.28, "Tb": 2.34, "C": 1.64, "O": -1.29}, "charges_of_unlike_sites_e": {"H1": 0.07, "H2": 0.18, "H3": 0.06, "H4": 0.5, "H5": 0.06, "H6": 0.52, "C1": 1.74, "C2": 1.31, "C3": 1.72, "C4": 1.73}, "mean_basin_volumes_Å3": {"N": 17.5, "H": 4.6, "Tb": 13.3, "C": 6.5, "O": 15.4}}, "ground_state": {"method": "r²SCAN+rVV10", "program": "our DFT code", "energy_above_hull_meV_per_atom": 127, "magnetic_order_without_4f_moments": "none"}, "notes_on_the_results": {"notes": ["The basins leave out 4% of the cell, where the density is under 0.001 electrons per bohr³."]}, "run_times": {"this_property": ["Our DFT code, r²SCAN+rVV10 single point with Bader charges (50 atoms, 72 k-points): 38 s on 16 vCPUs (AMD EPYC)."]}}